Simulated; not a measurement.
{"formula": "AgB3O5", "space_group": "Pna2_1", "property": "second-order optical susceptibility", "method": {"name": "r²SCAN perturbation theory to third order, for the electrons at low frequency with the ions held", "program": "The DFT code, with our own scripts for the figures over directions", "known_error": "In our tests on 17 crystals with gaps over 1.5 eV in r²SCAN, a main entry was typically 15% from the one measured with infrared light and at worst 3 times it, in NaNO₂, and small entries were far rougher."}, "notes": ["The response has local fields but no excitons, and keeps r²SCAN's own gap, which is about 2.7 eV on its k-mesh, though a mesh can miss the band edges.", "d is half of χ⁽²⁾, in Voigt's notation with x, y and z along a, b and c. Symmetry, and Kleinman's at low frequency, gives the entries that aren't listed, and all change sign in the inverted crystal.", "A powder's d is Kurtz and Perry's root mean square over orientations, which ignores phase matching. The largest d is a size, without its sign.", "The remaining notes are on the crystal's structure and ground state.", "r²SCAN puts Cu's and Ag's filled d levels too high, so such a compound's gap is typically 0.8 to 1.5 eV too narrow, and can close."], "structure": {"cell": {"a": 10.349, "b": 8.317, "c": 3.874}, "sites": [["Ag", "4a", 0.0776, 0.0877, 0], ["B", "4a", 0.028, 0.3981, 0.4226], ["B", "4a", 0.1636, 0.7447, 0.1554], ["B", "4a", 0.1861, 0.4584, 0.9647], ["O", "4a", 0.035, 0.7448, 0.0617], ["O", "4a", 0.0727, 0.5072, 0.7214], ["O", "4a", 0.1324, 0.3518, 0.2137], ["O", "4a", 0.2058, 0.8882, 0.2849], ["O", "4a", 0.2352, 0.6095, 0.1166]], "relaxed_in": "r²SCAN", "starting_structure": "a calculated one from the Materials Project"}, "values": {"powder_d_pm_per_V": 1.09, "largest_d_with_pump_and_harmonic_polarised_alike_pm_per_V": 1.87, "light_polarised_for_that_d": "at θ = 49° from z and φ = 0° from x", "d_pm_per_V": {"d31": -1.43, "d33": -0.93, "d32": 0.75}, "refractive_indices_for_light_polarised": {"along a": 1.818, "along b": 1.836, "along c": 1.773}, "miller_ratio_pm_per_V": 0.093}, "ground_state": {"method": "r²SCAN", "program": "dft", "energy_above_hull_meV_per_atom": 7, "magnetic_order": "none"}, "notes_on_the_results": {"notes": ["Miller's ratio is the powder's d over the cube of the mean linear susceptibility. The run bounds its own numerical error at 0.01 pm/V in an entry of d.", "The remaining notes are on the crystal's structure and ground state.", "The crystal lies 7 meV per atom above another structure of this formula, one built by analogy with a form of LiB₃O₅, in space group Pna2_1 too but 11% larger in volume."]}, "run_times": {"this_property": ["r²SCAN DFPT Raman tensors and χ⁽²⁾ with their ground state (36 atoms, 54 k-points, further k-points of its own for the field's response): 1.9 min on 16 vCPUs (AMD EPYC)."]}}